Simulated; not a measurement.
{"formula": "V2Co2Au", "space_group": "P4/mbm", "property": "relaxed structure and formation energy", "method": {"name": "r²SCAN", "program": "our DFT code", "known_error": "On magnetic metals in our tests, it missed measured formation enthalpies by 0.08 eV per atom and volumes by 2% on average. Its competing phases and elements may have used any of our builds. Put on one zero, their energies agreed within 0.13 meV per atom in nine of ten, but about one magnetic run in fifty ended in another state."}, "notes": ["A learned potential took the relaxation's first steps, and DFT finished it. No distortion of lower symmetry was looked for, except any that an order of spins or orbitals brings, so the crystal may be unstable against one.", "The values with spin–orbit coupling rest on a further run, with no atom moved and the spins started along c. All the others leave it out. In our tests on six compounds, our DFT code and VASP differed by 0.01 eV per atom on average in the coupling's effect on the formation energy.", "The hull is built from a list of measured and predicted phases of these elements, in the same method. Most of those were relaxed by a learned potential and then loosely by DFT, which in a few left the potential's cell as it was.", "In our tests the cohesive energies of 22 transition metals missed by 0.4 eV per atom on average, and a compound carries its elements' errors in proportion.", "The states at the Fermi level are averaged over about 0.1 eV.", "The formation energy is relative to bcc V, ferromagnetic fcc Co (lower in r²SCAN than its usual form) and fcc Au.", "Our list of phases has no other structure of this formula, so none was compared.", "r²SCAN puts the magnetic metals Cr, Fe and Co too low in energy beside many of their compounds, so one that has been made can seem unstable, most of all where that element is among its competing phases. In our tests, the formation energies of CoSb, Co₂P, Zr₂Co, HfCo₂, FeGe, FeSi and Cr₃Si lay about 0.1 to 0.2 eV per atom above measured ones, but those of Pt's alloys with Cr or Fe (CrPt₃, FePt, FePt₃ and Fe₃Pt) lay about as far below.", "r²SCAN can give a metal moments that are too large, or that the real one lacks, and can choose the wrong order."], "structure": {"cell": {"a": 6.809, "c": 2.755}, "sites": [["V", "4g", 0.1635, 0.6635, 0], ["Co", "4h", 0.3697, 0.8697, 0.5], ["Au", "2b", 0, 0, 0.5]], "relaxed_in": "r²SCAN", "before_relaxation": {"source": "a calculated one from the Alexandria database", "space_group": "P4/mbm", "cell": {"a": 6.903, "c": 2.725}, "sites": [["V", "4g", 0.1644, 0.6644, 0], ["Co", "4h", 0.371, 0.871, 0.5], ["Au", "2b", 0, 0, 0.5]]}}, "values": {"formation_energy_eV_per_atom": -0.025, "energy_above_hull_meV_per_atom": 119, "cohesive_energy_eV_per_atom": 4.47, "band_gap_eV": 0.0, "states_at_fermi_level_per_eV_per_atom": 0.8, "unenhanced_sommerfeld_coefficient_mJ_per_K2_per_mol_of_atoms": 1.88, "density_g_per_cm3": 10.84, "volume_Å3_per_atom": 12.77, "magnetic_order": "antiferromagnetic", "kind_of_order_is_decided_in_this_method": true, "net_moment_μB_per_formula_unit": 0.0, "formation_energy_with_spin_orbit_eV_per_atom": -0.041, "band_gap_with_spin_orbit_eV": 0.0, "states_at_fermi_level_with_spin_orbit_per_eV_per_atom": 0.81, "dimensions_of_bonding": 3, "is_polar": false, "nearest_neighbours_Å": {"V–Co": 2.42, "Co–Au": 2.67}, "neighbours": {"V": "6 Co (2 at 2.42 and 4 at 2.44 Å), 2 V at 2.75 Å and 4 Au at 2.90 Å", "Co": "6 V (2 at 2.42 and 4 at 2.44 Å), 3 Co (1 at 2.51 and 2 at 2.75 Å) and 2 Au at 2.67 Å", "Au": "4 Co at 2.67 Å, 2 Au at 2.75 Å and 8 V at 2.90 Å"}, "lowest_mixture_of_other_formulas": [{"formula": "VCo", "space_group": "Pm-3m", "share_of_atoms": 0.6, "formation_energy_eV_per_atom": -0.155, "structure_is_from": "the Materials Project"}, {"formula": "VAu2", "space_group": "Immm", "share_of_atoms": 0.3, "formation_energy_eV_per_atom": -0.168, "structure_is_from": "the Materials Project"}, {"formula": "Co", "share_of_atoms": 0.1}], "energy_above_that_mixture_meV_per_atom": 119}, "run_times": {"relaxation_and_ground_state": ["The learned potential PET-OMat, first guess at the structure, which DFT may not use (10 atoms): 7 s on 4 vCPUs (AMD EPYC).", "Our DFT code, r²SCAN single point, 27 runs (10 atoms): from 10 s (350 k-points, light settings) to 65 s (350 k-points, spin-polarised, light settings) on 4 vCPUs (AMD EPYC), summing to 17 min.", "Our DFT code, r²SCAN single point, 25 runs (spin-polarised): from 13 s (20 atoms, 162 k-points, light settings) to 43 s (20 atoms, 350 k-points) on 16 vCPUs (AMD EPYC), summing to 11 min.", "Our DFT code, r²SCAN relaxation, 4 runs (spin-polarised): from 18 s (10 atoms, 288 k-points, 5 steps) to 43 s (20 atoms, 144 k-points, 5 steps) on 16 vCPUs (AMD EPYC), summing to 1.9 min.", "Our DFT code, r²SCAN single point, 2 runs (20 atoms, 160 k-points, spin-polarised, light settings): 55 to 60 s each on 16 vCPUs (AMD EPYC).", "Our DFT code, r²SCAN single point with band energies (10 atoms, 650 k-points, bands at 294 k-points, spin-polarised): 33 s on 16 vCPUs (AMD EPYC).", "Our DFT code, r²SCAN single point with density of states (10 atoms, 162 k-points, 1,296-point k-mesh for the density of states, spin-polarised): 21 s on 16 vCPUs (AMD EPYC).", "Our DFT code, r²SCAN+SOC single point with density of states (10 atoms, 162 k-points, 1,296-point k-mesh for the density of states): 27 s on 16 vCPUs (AMD EPYC).", "Together these used 5.4 vCPU-hours."]}}